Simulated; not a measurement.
{"formula": "AlPSe4", "space_group": "I222", "property": "lattice thermal conductivity", "of": {"temperature_K": 600}, "method": {"name": "the phonons' Boltzmann equation with three-phonon, four-phonon and isotope scattering, and wave-like tunnelling between branches, on forces from r²SCAN+rVV10", "program": "The DFT code, phono3py 4.13 and FourPhonon 1.3, with our own scripts for the force constants", "known_error": "In our test of r²SCAN+rVV10 near 300 K on 14 crystals of layers or chains, and none of molecules, it was typically a factor of 1.4 from the measured value, and mostly too high."}, "notes": ["The crystal is taken as perfectly ordered, and any mixing of its elements on one kind of site, as in a solid solution, would usually lower the conductivity, and greatly if their masses differ widely.", "The conductivity is a mean over directions, for the perfect lattice as it is at 0 K, whether or not that survives to this temperature.", "The force constants were fitted to the forces in 244 randomly displaced supercells, with Born charges found by perturbation theory with r²SCAN.", "The strongest bonds set the cubic forces' share, which says little of a loosely held atom.", "The carriers' medians are weighted by the heat that each mode carries, and that of the free path needn't be the product of the other two. These medians follow whichever modes still carry the heat, so more scattering can raise them.", "Branches are counted from the lowest at each wavevector.", "The phonons' mesh has 2,002 wavevectors, and a listed mode's share of the heat is that of all its equivalent wavevectors together. The modes nearest Γ also stand for the longer waves that the mesh misses, so their shares, and those of the lowest frequencies, depend on the mesh. The four-phonon rates are sampled at random, so the lifetime and share of a mode that is scattered mostly that way can be far off.", "Tunnelling between branches is in the conductivity, and is left out of the shares of the heat and of the medians.", "Wavevectors q are in the reciprocal axes of the conventional cell.", "The remaining notes are on the crystal's structure and ground state.", "The gap in r²SCAN+rVV10 is typically 20 to 30% too narrow, by our tests."], "caution": "Some of these results are doubtful; see the notes after them.", "values": {"conductivity_W_per_m_K": 1.5, "conductivity_by_axis_W_per_m_K": {"a": 3.8, "b": null, "c": null}, "isotopically_pure_conductivity_W_per_m_K": 1.5, "conductivity_in_100_nm_grains_W_per_m_K": 1.3, "frequency_below_which_heat_is_carried_in_100_nm_grains_cm-1": {"50%": 82, "90%": 188}, "percent_of_heat_by_the_lowest_three_branches_in_100_nm_grains": 37, "lattice_thermal_diffusivity_mm2_per_s": 1.0, "isochoric_heat_capacity_MJ_per_m3_K": 1.44, "heat_carriers": {"median_free_path_nm": 7.9, "median_speed_km_per_s": 3.2, "median_lifetime_ps": 2.3, "percent_of_heat_capacity_that_carries_half_the_heat": 3.0}, "frequency_below_which_heat_is_carried_cm-1": {"50%": 64, "90%": 181}, "percent_of_heat_by_frequency_cm-1": {"0 to 50": 42, "50 to 100": 23, "100 to 150": 18, "150 to 200": 10, "200 to 250": 1, "250 to 300": 0, "300 to 350": 0, "350 to 400": 4, "over 400": 3}, "percent_of_heat_by_branch": {"1": 9, "2": 13, "3": 20, "4": 10, "5": 1, "6": 1, "7 to 18": 46}, "modes_that_carry_the_most_heat": [{"branch": 3, "at": "q = (1/13, 0, 0)", "equivalent_wavevectors": 2, "frequency_cm-1": 22, "speed_km_per_s": 5.1, "lifetime_ps": 46, "percent_of_heat": 3.4}, {"branch": 3, "at": "q = (1/13, 1/11, 0)", "equivalent_wavevectors": 4, "frequency_cm-1": 22, "speed_km_per_s": 5.0, "lifetime_ps": 18, "percent_of_heat": 2.6}, {"branch": 3, "at": "q = (1/13, 1/11, 1/7)", "equivalent_wavevectors": 8, "frequency_cm-1": 23, "speed_km_per_s": 4.5, "lifetime_ps": 10, "percent_of_heat": 2.2}, {"branch": 3, "at": "q = (1/13, 0, 1/7)", "equivalent_wavevectors": 4, "frequency_cm-1": 23, "speed_km_per_s": 4.7, "lifetime_ps": 16, "percent_of_heat": 2.1}, {"branch": 3, "at": "q = (1/13, 2/11, 0)", "equivalent_wavevectors": 4, "frequency_cm-1": 23, "speed_km_per_s": 4.6, "lifetime_ps": 11, "percent_of_heat": 1.1}, {"branch": 2, "at": "q = (1/13, 2/11, 1/7)", "equivalent_wavevectors": 8, "frequency_cm-1": 23, "speed_km_per_s": 3.9, "lifetime_ps": 5.8, "percent_of_heat": 0.8}, {"branch": 2, "at": "q = (1/13, 3/11, 1/7)", "equivalent_wavevectors": 8, "frequency_cm-1": 24, "speed_km_per_s": 4.3, "lifetime_ps": 5.0, "percent_of_heat": 0.8}, {"branch": 3, "at": "q = (2/13, 1/11, 1/7)", "equivalent_wavevectors": 8, "frequency_cm-1": 44, "speed_km_per_s": 4.8, "lifetime_ps": 3.3, "percent_of_heat": 0.7}], "heat_capacity_weighted_anharmonic_linewidth_percent_of_frequency": 5.6, "that_linewidth_without_four_phonon_scattering_percent": 2.8, "cubic_forces_at_classical_thermal_displacements_percent_of_harmonic": 23, "four_phonon_percent_of_heat_carrying_phonons_scattering": 29, "tunnelling_percent_of_conductivity": 10}, "structure": {"cell": {"a": 5.965, "b": 6.012, "c": 9.348}, "sites": [["Al", "2a", 0, 0, 0], ["P", "2b", 0.5, 0, 0], ["Se", "8k", 0.2274, 0.287, 0.371]], "relaxed_in": "r²SCAN+rVV10", "starting_structure": "a guess, made by putting other elements into another crystal's structure, and relaxing or resizing it with learned potentials"}, "ground_state": {"method": "r²SCAN+rVV10", "program": "dft", "energy_above_hull_meV_per_atom": 18, "magnetic_order": "none"}, "notes_on_the_results": {"notes": ["The lowest value by direction isn't settled, since much of it is tunnelling between modes, which this method overestimates across weakly bound layers or chains. So only the highest counts as a value. The middle principal value, 0.39, may be too high, since 20% of it is tunnelling between modes, which this method overestimates across weakly bound chains or molecules.", "The conductivity would be 56% higher without four-phonon scattering, and 1% lower in the relaxation-time approximation.", "Our own correction for the longest sound waves, which phono3py's mesh samples poorly, gives 4% of the conductivity.", "The grains' walls are taken to scatter every phonon. The conductivity in grains includes 0.15 W/(m K) of tunnelling, which was calculated again with the walls' scattering added to the modes' widths.", "Tunnelling isn't calculated again for the mean values without four-phonon scattering and with one isotope of each element, but is held at 0.15 W/(m K).", "By the fitted force constants, the lowest optical mode at Γ is 48 cm⁻¹, with 100% of its kinetic energy on Se; and the lowest mode of the waves that double the cell, at q = (0, 1/2, 1/2), is 17 cm⁻¹, moving the atoms mostly along a, with 85% of its kinetic energy on Se. Under 40 cm⁻¹ the fit can be off by tens of cm⁻¹, and can hide a weak instability. A mode can be low because its atoms are heavy, so these shares needn't show which atom is held most loosely.", "At 600 K its phonons are strongly damped. Heat then also shifts their frequencies, which is left out, and can change the value by a third or more.", "A separate calculation of its harmonic spectrum, by frozen waves, found no imaginary mode at its own wavevectors.", "The remaining notes are on the crystal's structure and ground state.", "The crystal lies 18 meV per atom above another structure of this formula, one built by analogy with a form of AlPS₄, in space group P-42c."]}, "run_times": {"this_property": ["Drawing of randomly displaced supercells: 2 s on 4 vCPUs (AMD EPYC).", "r²SCAN+rVV10 single point, 136 runs: from 5 s (24 atoms, 12 k-points) to 24 s (30 atoms, 12 k-points) on 16 vCPUs, summing to 20 min.", "r²SCAN+rVV10 single point, 112 runs: from 7 s (18 atoms, 12 k-points) to 49 s (30 atoms, 6 k-points) on 4 vCPUs, summing to 31 min.", "r²SCAN DFPT permittivity and Born charges with their ground state (6 atoms, 5×5×5 k-mesh, further k-points of its own for the field's response): 16 s on 16 vCPUs (Intel Xeon).", "phono3py and FourPhonon, phonon Boltzmann transport with three-phonon scattering and randomly sampled four-phonon processes, after a fit of force constants to given forces (6 atoms, 2,002 three-phonon q-points): 4.0 min on 16 vCPUs (Intel Xeon).", "Together these used 8.5 vCPU-hours."]}}